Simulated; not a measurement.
{"series": "on amorphous InGaZnO₄ with 6.9 OH per nm²: SiL₄ binds at O–H and loses L as HL", "what_changes": "the ligand L", "about": "These values are gathered from the members' own records, and the series may have further members that aren't given here. A pair of members is compared in the methods that have both. The methods disagree on it if two put it in opposite orders, each by more than any stated margin, and it's otherwise too close to tell if one is within that margin. Signs are counted likewise. A percentage is null where the mean size is within the margin. Agreement between methods doesn't show that they're right.", "quantities": [{"quantity": "the saddle's energy from the gas, in eV", "methods_and_checks": ["Plane-wave PAW DFT on slabs in VASP 6.6.1, with no zero-point terms. A learned potential proposed the structures, r²SCAN+rVV10 converged them, and any other method is a single point on those. This sort of step missed our check against measurements. Against 4 measured apparent activation energies, of silanes with silica's OH and of water with Al–CH₃, with zero-point terms added, r²SCAN+rVV10 was off by 0.27 eV on average (31% of their mean size), and too low in 2. On the same structures the error was 0.26 eV (30%) in HSE06-D3(BJ), 0.28 eV (33%) in rev-vdW-DF2, 0.48 eV (56%) in RPBE. Of 5 differences over 0.3 eV between those cases, r²SCAN+rVV10 had the right sign in 3, and was off by 0.45 eV (55%) on average. One reference was measured in supercritical CO₂, and one is our slope through two measured rates. No barrier of a metal precursor, or on a nitride, was checked. As a rough test of energies, one molecule's ligand exchanges in r²SCAN+rVV10 released this share of a whole cycle's measured heat, which includes the film's condensation: 72% for Al₂O₃. These checks, and any counts of repeated searches, are from calculations in our DFT code, another code. On our DFT code's structures for 81 cases, VASP's barriers and energies differed from that code's by a mean 0.016 eV in r²SCAN+rVV10 (1.4% of their mean size), by 0.009 eV or less in HSE06-D3(BJ) and RPBE (under 1%), and by 0.031 eV in rev-vdW-DF2 (3%). In the 38 quickest of 64 cases that were repeated whole, r²SCAN+rVV10's values differed by a median 0.013 eV (1%). But three of those searches ended with another path or site, and had values up to fourfold, or 1.5 eV, apart. RPBE has no dispersion term, so can put a state that dispersion binds, as it does a large adsorbed molecule, far too high. The methods' agreement is therefore also counted without it."], "members": [{"member": "Cl", "note": "Its own record lists a doubt. It lies at whichever site of one amorphous patch its own search chose, so a difference from another member can be that of their sites.", "r²SCAN+rVV10": -0.32, "HSE06-D3(BJ)": -0.42, "rev-vdW-DF2": -0.29, "RPBE": 0.49}, {"member": "H", "note": "It lies at whichever site of one amorphous patch its own search chose, so a difference from another member can be that of their sites.", "r²SCAN+rVV10": 0.42, "HSE06-D3(BJ)": 0.46, "rev-vdW-DF2": 0.55, "RPBE": 1.45}], "agreement": {"margin": 0.03, "all methods but RPBE": {"on_each_member's_sign": {"agree": 2, "disagree": 0}, "on_each_pair's_order": {"agree": 1, "disagree": 0}}, "all methods": {"on_each_member's_sign": {"agree": 1, "disagree": 1}, "on_each_pair's_order": {"agree": 1, "disagree": 0}}, "HSE06-D3(BJ) against r²SCAN+rVV10": {"on_each_member's_sign": {"agree": 2, "disagree": 0}, "on_each_pair's_order": {"agree": 1, "disagree": 0}, "mean_difference": -0.03, "mean_absolute_difference_as_percent_of_the_mean_size": 18.9, "mean_absolute_difference_in_changes_between_members_as_percent_of_their_mean_size": 18.9}, "rev-vdW-DF2 against r²SCAN+rVV10": {"on_each_member's_sign": {"agree": 2, "disagree": 0}, "on_each_pair's_order": {"agree": 1, "disagree": 0}, "mean_difference": 0.08, "mean_absolute_difference_as_percent_of_the_mean_size": 21.6, "mean_absolute_difference_in_changes_between_members_as_percent_of_their_mean_size": 13.5}, "RPBE against r²SCAN+rVV10": {"on_each_member's_sign": {"agree": 1, "disagree": 1}, "on_each_pair's_order": {"agree": 1, "disagree": 0}, "mean_difference": 0.92, "mean_absolute_difference_as_percent_of_the_mean_size": 248.6, "mean_absolute_difference_in_changes_between_members_as_percent_of_their_mean_size": 29.7}}}, {"quantity": "the adsorption energy, in eV", "methods_and_checks": ["Plane-wave PAW DFT on slabs in VASP 6.6.1, with no zero-point terms. A learned potential proposed the structures, r²SCAN+rVV10 converged them, and any other method is a single point on those. This sort of step missed our check against measurements. Against 4 measured apparent activation energies, of silanes with silica's OH and of water with Al–CH₃, with zero-point terms added, r²SCAN+rVV10 was off by 0.27 eV on average (31% of their mean size), and too low in 2. On the same structures the error was 0.26 eV (30%) in HSE06-D3(BJ), 0.28 eV (33%) in rev-vdW-DF2, 0.48 eV (56%) in RPBE. Of 5 differences over 0.3 eV between those cases, r²SCAN+rVV10 had the right sign in 3, and was off by 0.45 eV (55%) on average. One reference was measured in supercritical CO₂, and one is our slope through two measured rates. No barrier of a metal precursor, or on a nitride, was checked. As a rough test of energies, one molecule's ligand exchanges in r²SCAN+rVV10 released this share of a whole cycle's measured heat, which includes the film's condensation: 72% for Al₂O₃. These checks, and any counts of repeated searches, are from calculations in our DFT code, another code. On our DFT code's structures for 81 cases, VASP's barriers and energies differed from that code's by a mean 0.016 eV in r²SCAN+rVV10 (1.4% of their mean size), by 0.009 eV or less in HSE06-D3(BJ) and RPBE (under 1%), and by 0.031 eV in rev-vdW-DF2 (3%). In the 38 quickest of 64 cases that were repeated whole, r²SCAN+rVV10's values differed by a median 0.013 eV (1%). But three of those searches ended with another path or site, and had values up to fourfold, or 1.5 eV, apart. RPBE has no dispersion term, so can put a state that dispersion binds, as it does a large adsorbed molecule, far too high. The methods' agreement is therefore also counted without it."], "members": [{"member": "Cl", "note": "Its own record lists a doubt. It lies at whichever site of one amorphous patch its own search chose, so a difference from another member can be that of their sites.", "r²SCAN+rVV10": -1.25, "HSE06-D3(BJ)": -1.22, "rev-vdW-DF2": -0.91, "RPBE": 1.04}, {"member": "H", "note": "It lies at whichever site of one amorphous patch its own search chose, so a difference from another member can be that of their sites.", "r²SCAN+rVV10": -0.38, "HSE06-D3(BJ)": -0.42, "rev-vdW-DF2": -0.33, "RPBE": 0.15}], "agreement": {"margin": 0.03, "all methods but RPBE": {"on_each_member's_sign": {"agree": 2, "disagree": 0}, "on_each_pair's_order": {"agree": 1, "disagree": 0}}, "all methods": {"on_each_member's_sign": {"agree": 0, "disagree": 2}, "on_each_pair's_order": {"agree": 0, "disagree": 1}}, "HSE06-D3(BJ) against r²SCAN+rVV10": {"on_each_member's_sign": {"agree": 2, "disagree": 0}, "on_each_pair's_order": {"agree": 1, "disagree": 0}, "mean_difference": -0.005, "mean_absolute_difference_as_percent_of_the_mean_size": 4.3, "mean_absolute_difference_in_changes_between_members_as_percent_of_their_mean_size": 8.0}, "rev-vdW-DF2 against r²SCAN+rVV10": {"on_each_member's_sign": {"agree": 2, "disagree": 0}, "on_each_pair's_order": {"agree": 1, "disagree": 0}, "mean_difference": 0.195, "mean_absolute_difference_as_percent_of_the_mean_size": 23.9, "mean_absolute_difference_in_changes_between_members_as_percent_of_their_mean_size": 33.3}, "RPBE against r²SCAN+rVV10": {"on_each_member's_sign": {"agree": 0, "disagree": 2}, "on_each_pair's_order": {"agree": 0, "disagree": 1}, "mean_difference": 1.41, "mean_absolute_difference_as_percent_of_the_mean_size": 173.0, "mean_absolute_difference_in_changes_between_members_as_percent_of_their_mean_size": 202.3}}}, {"quantity": "the reaction energy, in eV", "methods_and_checks": ["Plane-wave PAW DFT on slabs in VASP 6.6.1, with no zero-point terms. A learned potential proposed the structures, r²SCAN+rVV10 converged them, and any other method is a single point on those. This sort of step missed our check against measurements. Against 4 measured apparent activation energies, of silanes with silica's OH and of water with Al–CH₃, with zero-point terms added, r²SCAN+rVV10 was off by 0.27 eV on average (31% of their mean size), and too low in 2. On the same structures the error was 0.26 eV (30%) in HSE06-D3(BJ), 0.28 eV (33%) in rev-vdW-DF2, 0.48 eV (56%) in RPBE. Of 5 differences over 0.3 eV between those cases, r²SCAN+rVV10 had the right sign in 3, and was off by 0.45 eV (55%) on average. One reference was measured in supercritical CO₂, and one is our slope through two measured rates. No barrier of a metal precursor, or on a nitride, was checked. As a rough test of energies, one molecule's ligand exchanges in r²SCAN+rVV10 released this share of a whole cycle's measured heat, which includes the film's condensation: 72% for Al₂O₃. These checks, and any counts of repeated searches, are from calculations in our DFT code, another code. On our DFT code's structures for 81 cases, VASP's barriers and energies differed from that code's by a mean 0.016 eV in r²SCAN+rVV10 (1.4% of their mean size), by 0.009 eV or less in HSE06-D3(BJ) and RPBE (under 1%), and by 0.031 eV in rev-vdW-DF2 (3%). In the 38 quickest of 64 cases that were repeated whole, r²SCAN+rVV10's values differed by a median 0.013 eV (1%). But three of those searches ended with another path or site, and had values up to fourfold, or 1.5 eV, apart. RPBE has no dispersion term, so can put a state that dispersion binds, as it does a large adsorbed molecule, far too high. The methods' agreement is therefore also counted without it."], "members": [{"member": "Cl", "note": "Its own record lists a doubt. It lies at whichever site of one amorphous patch its own search chose, so a difference from another member can be that of their sites.", "r²SCAN+rVV10": -0.89, "HSE06-D3(BJ)": -1.05, "rev-vdW-DF2": -0.82, "RPBE": -0.4}, {"member": "H", "note": "It lies at whichever site of one amorphous patch its own search chose, so a difference from another member can be that of their sites.", "r²SCAN+rVV10": -1.05, "HSE06-D3(BJ)": -1.05, "rev-vdW-DF2": -1.0, "RPBE": -0.61}], "agreement": {"margin": 0.03, "all methods but RPBE": {"on_each_member's_sign": {"agree": 2, "disagree": 0}, "on_each_pair's_order": {"agree": 0, "disagree": 0, "too_close_to_tell": 1}}, "all methods": {"on_each_member's_sign": {"agree": 2, "disagree": 0}, "on_each_pair's_order": {"agree": 0, "disagree": 0, "too_close_to_tell": 1}}, "HSE06-D3(BJ) against r²SCAN+rVV10": {"on_each_member's_sign": {"agree": 2, "disagree": 0}, "on_each_pair's_order": {"agree": 0, "disagree": 0, "too_close_to_tell": 1}, "mean_difference": -0.08, "mean_absolute_difference_as_percent_of_the_mean_size": 8.2, "mean_absolute_difference_in_changes_between_members_as_percent_of_their_mean_size": 100.0}, "rev-vdW-DF2 against r²SCAN+rVV10": {"on_each_member's_sign": {"agree": 2, "disagree": 0}, "on_each_pair's_order": {"agree": 1, "disagree": 0}, "mean_difference": 0.06, "mean_absolute_difference_as_percent_of_the_mean_size": 6.2, "mean_absolute_difference_in_changes_between_members_as_percent_of_their_mean_size": 12.5}, "RPBE against r²SCAN+rVV10": {"on_each_member's_sign": {"agree": 2, "disagree": 0}, "on_each_pair's_order": {"agree": 1, "disagree": 0}, "mean_difference": 0.465, "mean_absolute_difference_as_percent_of_the_mean_size": 47.9, "mean_absolute_difference_in_changes_between_members_as_percent_of_their_mean_size": 31.2}}}]}